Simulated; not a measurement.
{"formula": "Rb2In4O7", "space_group": "P-31m", "property": "band gap", "method": {"name": "HSE06, without phonons or spin–orbit coupling, but for the values that name the coupling", "program": "dft", "known_error": "In our tests on 31 oxides and halides of Zn, Cd, Ga, In, Ge, Sn or Sb, HSE06's gap was nearly always narrower than the measured one, by 0.55 eV on average."}, "values": {"band_gap_eV": 3.03, "gap_type": "indirect", "valence_top_at": "A", "conduction_bottom_at": "Γ", "least_direct_gap_eV": 3.06, "least_direct_gap_at": "Γ", "band_gap_with_spin_orbit_eV": 3.02}, "structure": {"cell": {"a": 5.65, "c": 7.364}, "sites": [["Rb", "2c", "1/3", "2/3", 0], ["In", "2d", "1/3", "2/3", 0.5], ["In", "2e", 0, 0, 0.2758], ["O", "1a", 0, 0, 0], ["O", "6k", 0.358, 0, 0.3348]], "relaxed_in": "r²SCAN", "starting_structure": "a calculated one from the Materials Project"}, "ground_state": {"method": "r²SCAN", "program": "dft", "energy_above_hull_meV_per_atom": 13, "band_gap_eV": 2.13, "magnetic_order": "none"}, "notes_on_the_results": {"notes": ["The gap with spin–orbit coupling is HSE06's, less the 0.01 eV that the coupling takes from the gap in r²SCAN on this structure."]}, "run_times": {"this_property": ["HSE06 single point with band energies (13 atoms, 48 k-points, bands at 4 k-points): 33 s on 16 vCPUs (AMD EPYC).", "r²SCAN+SOC single point with band energies (13 atoms, 48 k-points, with a search for the band edges over many further k-points): 10 s on 16 vCPUs (Intel Xeon).", "Together these used 11 vCPU-minutes.", "Of these, the runs added for a study of the band edges with spin–orbit coupling (methods run: r²SCAN+SOC) used 2.7 vCPU-minutes.", "A calculation may also rest on runs that weren't added for it."]}}